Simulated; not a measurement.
{"title": "Selective deposition: a molecule's loss from a full layer of BuPO₃H₂ [butylphosphonic acid] on Si(100)-(2×1), with one H on each dimer atom, by H₂ [hydrogen]", "notation": "A star marks what is bound to the surface. Where an atom or a bond is called the face's, it may be the layer's.", "scope": "Only a few sorts of loss were searched, and “the by-product” is whatever leaves the layer. No other isomer of what leaves was searched.", "series": [{"series": "Selective deposition: a molecule's loss from a layer of BuPO₃H₂ [butylphosphonic acid] on each surface, by H₂ [hydrogen]", "what_changes": "the surface"}, {"series": "Selective deposition: a molecule's loss from a layer of each inhibitor on Si(100)-(2×1), with one H on each dimer atom, by H₂ [hydrogen]", "what_changes": "the inhibitor"}, {"series": "Selective deposition: a molecule's loss from a layer of BuPO₃H₂ [butylphosphonic acid] on Si(100)-(2×1), with one H on each dimer atom, by each co-reactant", "what_changes": "the co-reactant"}], "method": {"slab": "The slab was cut from the bulk crystal, with 7 atomic layers and an H-capped back. The lowest 2 layers and their H are held. It carries a layer of PC₄H₁₀O₃ from BuPO₃H₂, held by O–Si bonds, in place of some of the face's H (BuPO₃H₂ + H* → PC₄H₁₀O₃* + H₂), with 6 in the cell, or 5.1 per nm². Learned potentials proposed that packing, and it's full by our own criterion. For each sort of loss up to three molecules were tried, from the half that the potential finds better held (or the nearest pairs, for a disulfide), and the easiest is given. A weaker one may go sooner, and the last ones later. For this record DFT relaxed all but the 32 held atoms of the slab's 182 (Si₅₆P₆C₂₄H₇₈O₁₈), in a periodic cell of 10.87 by 10.87 Å at 90° (1.18 nm²) that is 32.5 Å high.", "dft": "Plane-wave PAW DFT, with a cutoff of 540 eV (around which the plane waves fade out), a 2×2 mesh of k-points shifted from Γ by 0.5 and 0.5 of a step, Gaussian smearing of 0.01 eV and a dipole correction. Each gas is one molecule in a box, at the same cutoff. Structures were converged on r²SCAN+rVV10's own forces, to 0.03 eV/Å unless a doubt says otherwise, by our optimiser, in which a learned potential only chooses the next point. Each energy is then a single point with a search for lower electronic states, magnetic ones included. The values in HSE06-D3(BJ), optB88-vdW, rev-vdW-DF2 and ωB97M-V are such single points on r²SCAN+rVV10's structures, and not those methods' own minima or saddles.", "search_for_poses": "The bound state is the lowest unreacted one that the searches for reactions met, so only places near the reacting sites were tried.", "search_for_reactions": "The sorts of reaction were chosen by rule, from the molecule's groups and the face's sites. Each was searched with the potential PET-MAD (PET-MAD-S 1.6, learned from r²SCAN without spin), with D3(BJ) added, from many docked starts at a few sites of each kind, by climbing from half-made bonds and by driving them. DFT followed the likeliest paths of the likeliest sorts, going by their tops and by how firmly their products are held. A product is its own path's, where one was joined, and a lower one may lie at another site. No barrier was searched for between the gas, the bound state and a path's own start. A lower path, or another reaction altogether, may exist.", "warnings": "The optimiser's points go through the program's interface for dynamics, which can warn of a trajectory's energy whenever the search jumps to an unrelated structure. A real change of electronic state at a given structure shows against its single point, and is then listed as a doubt.", "states": "All of these are r²SCAN+rVV10's, unless a key names another method. An atom's number is its place in the cell, and a bonded neighbour is any atom within about 1.3 times the sum of the covalent radii, which at a saddle can be a mere contact. An imaginary wavenumber is from DFT's curvature along a direction that the optimiser's model gave, so its size is a lower limit. Bader's charges are left out where their basins were doubtful, and on a slab with covalent bonds between like atoms, where their signs can mislead. Löwdin's are on another scale, and are too positive by the electrons that their orbitals miss, as their mean shows. A slab's gap and edges are those of the whole thin slab at its k-points, surface states and underside included, so they aren't the material's own. Those points omit Γ, so they can overstate even the slab's gap, and serve only to compare states. Where a molecule has no bound empty level, its LUMO is a state of its box. The dipole is the whole cell's, and is positive where its positive end is on top. Positions are those of the molecule and the atoms that hold it, with the vacuum along +z."}, "known_errors": ["This method's transition states missed our check against measurements: r²SCAN+rVV10 put 18 of 19, mostly of small molecules on silicon and metals, lower against the gas than experiments do, and was off by 0.38 eV on average (76% of their mean size, or 3.7 decades in a rate at 250 °C), and rev-vdW-DF2 by 0.30 eV (59%). A second check judged r²SCAN+rVV10's mean errors by pass marks that we fixed beforehand. Its measurements are mostly of small molecules, and its desorptions mostly of weakly bound ones, near 200 K. The 55 free-energy barriers to desorption from metals were 22% off, mostly too high, which passes, but is no better than guessing one value for all (rev-vdW-DF2 was 30% off, mostly too low, and misses). Without Au and Ag r²SCAN+rVV10's error is 32%, which would miss. The 31 on bare oxides and graphite were 18% off, which passes (rev-vdW-DF2 was 29% off, and misses). The 20 prefactors of desorption were 1.5 decades off, mostly too high, which only just passes, but is no better than guessing one value for all. The 16 free-energy barriers to a first reaction on metals were 26% off, mostly too low, which misses (rev-vdW-DF2 was 26% off, mostly too low, and misses). The 14 free-energy barriers to a layer's decomposition on metals were 51% off, mostly too high, which misses, and is no better than guessing one value for all (rev-vdW-DF2 was 50% off, and misses). The worst was four times too high, in a perfect layer that left its fragments no free site, and 3 more layers gave no value. The 10 chances that a precursor reacts at a collision were 4.2 decades off, too high in 8, which misses, and is no better than guessing one value for all (rev-vdW-DF2 was 4.0 decades off, too high in 8, and misses). About half of those references are our estimates from the dose that saturates a face, whereas the calculation is for its best site. The 12 chances that H₂ or CH₄ reacts at a collision with a metal were 1.6 decades off, too high in 12, which passes (rev-vdW-DF2 was 1.0 decades off, too high in 10, and passes). The 43 full layers' densities were 27% off, which misses. On metals the outcome was right for 42 of 43 molecules that react on heating, and 18 of 27 that leave whole, which misses. Another 5 of its slowest cases hadn't ended. No rate was checked for a precursor of Mo, Ru or Hf, on a native oxide, or for any precursor on a layer.", "Outside the rates, energies are electronic ones, extrapolated to no smearing, with no zero-point, thermal or entropy terms and no spin–orbit coupling. They hold for this slab and coverage, and the slab's size wasn't varied for this case.", "The layer is one small, perfect patch, and its neighbours' rearranging adds noise to every energy. A molecule beside a gap, a step or an earlier loss may go much sooner. One that has made further bonds to the face or to its neighbours, which this layer leaves out, may go much later.", "These are calculated steps on ideal slabs, and no forecast of whether or where a film grows, even where the methods agree. A rule that we built on such steps called 22 of 50 published cases of selective deposition rightly (44%), where always saying “no selectivity” gets 25.", "Our H-terminated Si(100) is taken to keep all its H, but a dimer's loss of H₂ costs only 2.2 eV on average in r²SCAN+rVV10. So a hot face has some bare dimers, whose reactions are left out, and can outweigh those that are given."], "doubts": ["This is the flat monohydride, whereas a wafer that was last cleaned in HF is rougher and richer in H."], "binding": {"value": {"quantity": "adsorption energy, which is negative where it binds. With its sign turned it's the barrier to desorption, if none lies in the way of adsorption", "eV": {"r²SCAN+rVV10": -0.04, "HSE06-D3(BJ)": -0.07, "optB88-vdW": -0.08, "rev-vdW-DF2": -0.06, "ωB97M-V": -0.07}, "agreement": "The slab's 5 methods with dispersion agree on the sign, and span 0.04 eV, about a value near zero."}, "held_by": "no bond or hydrogen bond, going by distances", "shortest_distances_Å": {"its H to the face's H": 2.63}, "states": {"the surface alone": {"bonded_neighbours_Å": {"H123": "C112 1.10", "H173": "C165 1.09"}, "loewdin_charges_e": {"H123": 0.17, "H173": 0.18, "mean of all atoms": 0.04}, "gap_eV": {"r²SCAN+rVV10": 1.56, "HSE06-D3(BJ)": 2.01}, "band_edges_from_the_vacuum_eV": {"r²SCAN+rVV10": {"highest_filled": -4.55, "lowest_empty": -2.99}, "HSE06-D3(BJ)": {"highest_filled": -4.85, "lowest_empty": -2.84}}, "dipole_e_Å": 0.46}, "the free molecule": {"bonded_neighbours_Å": {"H183": "H184 0.74", "H184": "H183 0.74"}, "loewdin_charges_e": {"H183": 0.04, "H184": 0.04, "mean of all atoms": 0.04}, "homo_lumo_gap_eV": {"r²SCAN+rVV10": 10.91, "HSE06-D3(BJ)": 11.49}}, "the bound molecule": {"bonded_neighbours_Å": {"H123": "C112 1.10", "H173": "C165 1.09", "H183": "H184 0.74", "H184": "H183 0.74"}, "loewdin_charges_e": {"H123": 0.16, "H173": 0.18, "H183": 0.02, "H184": 0.04, "mean of all atoms": 0.04}, "gap_eV": {"r²SCAN+rVV10": 1.56, "HSE06-D3(BJ)": 2.01}, "dipole_e_Å": 0.46}}, "vibrations": {"method": "r²SCAN+rVV10, harmonic, with imaginary wavenumbers written as negative", "moving_atoms": "H2", "zero_point_energy_less_the_reactants_eV": 0.03, "wavenumbers_per_cm": [4407, 206, 139, 132, 70, -73]}, "positions_Å": "C112 5.65 8.00 21.55; H123 5.79 9.08 21.38; C165 11.30 9.05 22.42; H173 10.24 9.06 22.68; H183 7.68 9.89 23.00; H184 7.81 9.54 23.65"}, "reactions": [{"sort": "the group's replacement by the co-reactant", "equation": "C₄H₁₀O₃P* + H₂ → BuPO₃H₂ + H*", "outcome": "DFT joined no sound path from the reactants to the product. Nor did it find a saddle near the proposed top.", "doubts": ["Some of these results are doubtful; see the notes after them."], "values": [{"quantity": "barrier, from the bound molecule to the constrained top", "eV": {"r²SCAN+rVV10": 2.69, "HSE06-D3(BJ)": 2.78, "optB88-vdW": 2.7, "rev-vdW-DF2": 2.63, "ωB97M-V": 2.88}, "agreement": "The slab's 5 methods with dispersion span 0.25 eV, or 9% of r²SCAN+rVV10's value."}, {"quantity": "energy of the constrained top, from the reactants apart", "eV": {"r²SCAN+rVV10": 2.65, "HSE06-D3(BJ)": 2.71, "optB88-vdW": 2.61, "rev-vdW-DF2": 2.57, "ωB97M-V": 2.82}, "agreement": "The slab's 5 methods with dispersion agree on the sign, and span 0.25 eV, or 9% of r²SCAN+rVV10's value."}, {"quantity": "reaction energy with the by-product in the gas, from the reactants apart", "eV": {"r²SCAN+rVV10": 1.71, "HSE06-D3(BJ)": 1.61, "optB88-vdW": 1.76, "rev-vdW-DF2": 1.44, "ωB97M-V": 1.67}, "agreement": "The slab's 5 methods with dispersion agree on the sign, and span 0.32 eV, or 19% of r²SCAN+rVV10's value."}], "states": [{"state": "the constrained top", "lengths_Å": {"H184–O134": 1.38, "H183–Si49": 1.72, "H183–H184": 0.87, "O134–Si49": 3.05}, "bonded_neighbours_Å": {"Si49": "H183 1.72, O135 1.84, Si48 2.38, Si52 2.39, Si41 2.49", "O134": "P133 1.53", "H183": "H184 0.87, Si49 1.72", "H184": "H183 0.87"}, "loewdin_charges_e": {"Si49": 0.53, "O134": -0.79, "H183": -0.06, "H184": 0.21, "mean of all atoms": 0.04}, "gap_eV": {"r²SCAN+rVV10": 1.47, "HSE06-D3(BJ)": 1.91}, "dipole_e_Å": 0.43}, {"state": "the surface after the step", "is": "a minimum", "lengths_Å": {"H183–Si53": 1.48}, "bonded_neighbours_Å": {"Si53": "H183 1.48, Si44 2.34, Si45 2.36, Si50 2.41", "H183": "Si53 1.48"}, "loewdin_charges_e": {"Si53": 0.18, "H183": -0.03, "mean of all atoms": 0.04}, "gap_eV": {"r²SCAN+rVV10": 1.58, "HSE06-D3(BJ)": 2.03}, "band_edges_from_the_vacuum_eV": {"r²SCAN+rVV10": {"highest_filled": -4.66, "lowest_empty": -3.08}, "HSE06-D3(BJ)": {"highest_filled": -4.95, "lowest_empty": -2.92}}, "dipole_e_Å": 0.39}], "positions_Å": {"the constrained top": "Si41 4.07 6.65 13.79; Si48 1.40 3.99 13.76; Si49 3.21 4.73 15.13; Si52 4.97 3.13 14.89; Si53 7.53 5.94 14.97; P133 1.97 4.78 17.93; O134 2.11 6.25 17.54; O135 2.58 3.99 16.70; C147 7.18 5.34 22.88; C148 8.06 5.51 21.64; C149 7.42 4.89 20.41; C150 8.27 5.11 19.15; P151 7.56 4.44 17.63; O152 7.49 5.63 16.61; O153 8.26 3.26 17.04; O154 6.09 4.05 17.99; H155 7.63 5.80 23.76; H156 6.20 5.80 22.72; H157 7.01 4.29 23.10; H158 9.05 5.07 21.82; H159 8.23 6.58 21.46; H160 7.26 3.82 20.58; H161 6.43 5.32 20.26; H162 8.39 6.18 18.99; H163 9.27 4.68 19.27; H164 5.54 4.90 18.07; H183 3.88 5.88 16.23; H184 3.17 6.10 16.67", "the surface after the step": "Si41 4.13 6.72 13.84; Si48 1.42 3.98 13.73; Si49 3.18 4.88 15.02; Si52 4.91 3.23 14.94; Si53 7.65 5.89 14.97; P133 2.23 4.10 17.70; O134 2.59 5.15 16.58; H183 8.00 5.39 16.32"}, "notes_on_the_results": {"doubts": ["Its top is no saddle, but a structure on the way that stands in for one, so it's rough."]}}], "rates": {"about": "Rates are by transition-state theory, from each named method's energies on r²SCAN+rVV10's structures, with a value for each temperature. The spread is the range of the methods' logarithms. rev-vdW-DF2 and optB88-vdW are close kin, so their agreement shows little. Gases are ideal, with their translation, rigid rotation, symmetry number and spin. Calculated vibrations are r²SCAN+rVV10's harmonic ones, of the whole molecule and of the surface's light atoms that it engages. A small imaginary one counts as real, and any under 50 cm⁻¹ is raised to that. Estimated vibrations come from a rule of ours, which turns a gas's rigid motions into soft vibrations and is fitted to calculated ones, so their prefactors are only typical ones. On 919 calculated states, most of them outside that fit, it misses the free energy's thermal part by 12% on average (about 13-fold in a rate at 280 °C), and by far more with bulky ligands, so it's shifted to match a like calculated state where there is one. Every site is taken to cover 0.2 nm², to match the calculated one, to ignore its neighbours and to trap each molecule that strikes it while it's empty. Desorption follows from that by detailed balance. “At once” marks a constant over kT/h, about 10¹³ s⁻¹, where this theory fails and no spread is given. A reaction's rate is how fast an unreacted site is converted for good, if that were its only reaction. A layer's group that leaves as a molecule counts as lost only once it's in the gas. The rate includes the wait for a molecule, so it can't exceed the collisions, and methods that all reach that limit may still differ on the barrier. Tunnelling, other conformers and a weakly bound molecule's free gliding are left out, so the spread isn't the whole error. These are single steps on an ideal face, and not rates of growth. An estimate of a top's vibrations is raised by 0.15 eV at 500 K, which is the median excess of the calculated ones in like losses.", "celsius": [150, 250, 350, 450], "gas_pressure_Pa": 10, "log10_collisions_with_a_site_per_second": [5.3, 5.2, 5.2, 5.1], "the_whole_molecule": {"vibrations": "calculated", "entropy_of_adsorption_J_per_mol_K_at_250_C_and_1_bar": -57, "desorption": {"log10_prefactor_per_second_at_250_C": 12.0, "log10_rate_constant_per_second": {"r²SCAN+rVV10": [12.5, 12.4, 12.3, 12.3], "rev-vdW-DF2": [12.4, 12.3, 12.2, 12.2], "optB88-vdW": [12.0, 12.0, 12.0, 12.0], "HSE06-D3(BJ)": [12.2, 12.2, 12.2, 12.1], "ωB97M-V": [12.2, 12.2, 12.1, 12.1], "spread": [0.5, 0.4, 0.3, 0.3]}}, "log10_share_of_sites_taken_if_it_did_not_react": {"r²SCAN+rVV10": [-7.3, -7.2, -7.2, -7.1], "rev-vdW-DF2": [-7.1, -7.1, -7.1, -7.0], "optB88-vdW": [-6.8, -6.8, -6.8, -6.8], "HSE06-D3(BJ)": [-7.0, -7.0, -7.0, -7.0], "ωB97M-V": [-7.0, -7.0, -7.0, -6.9], "spread": [0.5, 0.4, 0.4, 0.3]}}, "reactions": [{"equation": "C₄H₁₀O₃P* + H₂ → BuPO₃H₂ + H*", "note": "A constrained structure stands in for its transition state, so its rate is rough.", "vibrations": "calculated and estimated", "over_its_transition_state_from_the_bound_molecule": {"log10_prefactor_per_second_at_250_C": 9.4, "arrhenius_activation_energy_eV_at_250_C": {"r²SCAN+rVV10": 2.66, "rev-vdW-DF2": 2.6, "optB88-vdW": 2.67, "HSE06-D3(BJ)": 2.75, "ωB97M-V": 2.86}, "log10_rate_constant_per_second": {"r²SCAN+rVV10": [-22.3, -16.2, -12.1, -9.1], "rev-vdW-DF2": [-21.5, -15.6, -11.6, -8.7], "optB88-vdW": [-22.4, -16.3, -12.2, -9.2], "HSE06-D3(BJ)": [-23.3, -17.1, -12.8, -9.7], "ωB97M-V": [-24.6, -18.1, -13.7, -10.5], "spread": [3.1, 2.5, 2.1, 1.8]}}, "log10_chance_that_a_colliding_molecule_reacts_before_it_leaves": {"r²SCAN+rVV10": [-34.8, -28.6, -24.4, -21.4], "rev-vdW-DF2": [-33.9, -27.9, -23.8, -20.8], "optB88-vdW": [-34.4, -28.3, -24.2, -21.1], "HSE06-D3(BJ)": [-35.6, -29.3, -25.0, -21.8], "ωB97M-V": [-36.8, -30.3, -25.8, -22.6], "spread": [2.9, 2.4, 2.0, 1.8]}, "log10_rate_per_site_per_second": {"r²SCAN+rVV10": [-29.5, -23.4, -19.3, -16.2], "rev-vdW-DF2": [-28.6, -22.7, -18.6, -15.7], "optB88-vdW": [-29.1, -23.1, -19.0, -16.0], "HSE06-D3(BJ)": [-30.3, -24.1, -19.8, -16.7], "ωB97M-V": [-31.5, -25.1, -20.6, -17.4], "spread": [2.9, 2.4, 2.0, 1.7]}}]}, "run_times": ["r²SCAN+rVV10 relaxation, with the learned potential PET-MAD choosing the steps, 6 runs (165 to 184 atoms): 118 to 241 s each on 16 vCPUs (AMD EPYC, Intel Xeon).", "r²SCAN+rVV10 single point, with a search for lower electronic states, 8 runs (165 to 184 atoms): 120 to 649 s each on 16 vCPUs (AMD EPYC, Intel Xeon).", "r²SCAN+rVV10 relaxation of a molecule in the DFT code, with the learned potential PET-MAD choosing the steps, 2 runs (2 to 19 atoms): 13 to 39 s each on 8 vCPUs (AMD EPYC).", "r²SCAN+rVV10 single point of a molecule in the DFT code, with a search for lower electronic states, 2 runs (2 to 19 atoms): 18 to 34 s each on 8 vCPUs (AMD EPYC).", "search for the step's paths with the learned potential PET-MAD and D3(BJ) (184 atoms): 6,438 s on 32 vCPUs (AMD EPYC).", "r²SCAN+rVV10 search for saddles and their ends in the DFT code, with the learned potential PET-MAD choosing the steps (184 atoms): 1,175 s on 16 vCPUs (AMD EPYC).", "search for the lowest product with the learned potential PET-MAD and D3(BJ) (184 atoms): 997 s on 32 vCPUs (AMD EPYC).", "r²SCAN+rVV10 search near a path's top in the DFT code, with the learned potential PET-MAD choosing the steps, 2 runs (184 atoms): 772 to 1,582 s each on 16 vCPUs (AMD EPYC, Intel Xeon).", "rev-vdW-DF2 single point, with a search for lower electronic states, 4 runs (165 to 184 atoms): 174 to 319 s each on 16 vCPUs (Intel Xeon).", "optB88-vdW single point, with a search for lower electronic states, 4 runs (165 to 184 atoms): 132 to 319 s each on 16 vCPUs (AMD EPYC, Intel Xeon).", "HSE06-D3(BJ) single point, with a search for lower electronic states, 4 runs (165 to 184 atoms): 519 to 1,822 s each on 16 vCPUs (AMD EPYC, Intel Xeon).", "ωB97M-V single point, with a search for lower electronic states, 4 runs (165 to 184 atoms): 3,958 to 9,227 s each on 16 vCPUs (AMD EPYC, Intel Xeon).", "anneals by molecular dynamics, and relaxations with a learned potential, and not DFT (165 atoms): 48 s on one shared H100.", "rev-vdW-DF2 single point of a molecule in the DFT code, with a search for lower electronic states, 2 runs (2 to 19 atoms): 10 to 55 s each on 8 vCPUs (AMD EPYC).", "optB88-vdW single point of a molecule in the DFT code, with a search for lower electronic states, 2 runs (2 to 19 atoms): 10 to 54 s each on 8 vCPUs (AMD EPYC).", "HSE06-D3(BJ) single point of a molecule in the DFT code, with a search for lower electronic states (2 atoms): 9 s on 8 vCPUs (AMD EPYC).", "ωB97M-V single point of a molecule in the DFT code, with a search for lower electronic states (2 atoms): 25 s on 8 vCPUs (AMD EPYC).", "HSE06-D3(BJ) single point of a molecule in the DFT code, with a search for lower electronic states (19 atoms): 65 s on 16 vCPUs (Intel Xeon).", "ωB97M-V single point of a molecule in the DFT code, with a search for lower electronic states (19 atoms): 63 s on 16 vCPUs (AMD EPYC).", "r²SCAN+rVV10 force constants by finite differences in the DFT code, 4 runs (165 to 184 atoms): 281 to 2,092 s each on 16 vCPUs (AMD EPYC, Intel Xeon).", "r²SCAN+rVV10 force constants by finite differences in the DFT code, 2 runs (2 to 19 atoms): 25 to 2,022 s each on 8 vCPUs (AMD EPYC, Intel Xeon)."]}